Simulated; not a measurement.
{"formula": "Zr2Ru3In", "space_group": "P4/mmm", "property": "Mössbauer parameters", "of": {"nucleus": "99Ru"}, "method": {"name": "r²SCAN", "program": "dft", "known_error": "In our tests its isomer shifts missed 11 measured ones by 0.06 mm/s on average, of a range of 1.9."}, "notes": ["The parameters are for atoms at rest. Velocities are for the γ ray of 89.4 keV. The coupling is eQVzz, for the excited level's tabulated quadrupole moment Q of +231 mb (Stone, IAEA, INDC(NDS)-0833, 2021). A site's number counts its element's sites in the structure's order.", "The isomer shift is against Ru metal, from the density at the nucleus by a straight line that is fitted to the measured shifts of 11 sites. Four of those are complex ions, which we calculated in salts of our own choice. We haven't compared this nucleus's calculated couplings with measured ones.", "Spin–orbit coupling is left out, which can move the gradients at and beside In. In our tests it moved some heavy elements' by next to nothing, and Bi's in Bi₂Se₃ by over half."], "values": {"sites": {"Ru1": {"isomer_shift_mm_per_s": -0.07, "quadrupole_coupling_mm_per_s": -0.05, "Vzz_1e21_V_per_m2": -0.6, "asymmetry": 0, "Vzz_axis": "along c"}, "Ru2": {"isomer_shift_mm_per_s": -0.41, "quadrupole_coupling_mm_per_s": -0.36, "Vzz_1e21_V_per_m2": -4.6, "asymmetry": 0, "Vzz_axis": "along c"}}, "mean_isomer_shift_mm_per_s": -0.3}, "structure": {"cell": {"a": 3.256, "c": 9.627}, "sites": [["Zr", "2g", 0, 0, 0.1719], ["Ru", "1c", 0.5, 0.5, 0], ["Ru", "2h", 0.5, 0.5, 0.3306], ["In", "1b", 0, 0, 0.5]], "relaxed_in": "r²SCAN", "starting_structure": "a calculated one from the Alexandria database"}, "ground_state": {"method": "r²SCAN", "program": "dft", "energy_above_hull_meV_per_atom": 31, "magnetic_order": "none"}, "notes_on_the_results": {"notes": ["By Löwdin's projections, Ru1's d orbitals hold 7.43 electrons, and dxy + dx²−y² − (dxz + dyz)/2 − dz² is +0.04, with z along the axis of Vzz; Ru2's d orbitals hold 7.53 electrons, and dxy + dx²−y² − (dxz + dyz)/2 − dz² is −0.08, with z along the axis of Vzz. These counts move charge from anions to cations, so they compare only between sites with like neighbours, and to about 0.03 electron. A positive imbalance makes Vzz more positive, but uneven p orbitals, which aren't counted, often outweigh it."]}, "run_times": {"this_property": ["r²SCAN single point with electric field gradients (6 atoms, 3,888 k-points): 12 s on 16 vCPUs (AMD EPYC).", "r²SCAN single point with electric field gradients (6 atoms, 1,800 k-points): 20 s on 4 vCPUs (AMD EPYC).", "r²SCAN single point (6 atoms, 864 k-points): 14 s on 4 vCPUs (AMD EPYC).", "Together these used 5.5 vCPU-minutes."]}}